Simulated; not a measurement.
{"formula": "TlMo6Se8", "space_group": "R-3", "property": "optical response and colour of a metal", "method": {"name": "r²SCAN", "program": "dft", "known_error": "In our tests on 21 metals, its reflectance near 633 nm missed the measured one by 4 percentage points in the median, but by 19 to 28 in copper, TiN and AuAl₂, and in an earlier test by 38 in VN."}, "notes": ["The spectrum is that of independent particles, without local fields or spin–orbit coupling. The free electrons' damping isn't calculated, but taken as 0.1 eV. The transitions between bands are smeared by 0.1 eV, and their lifetimes, which would smooth peaks and dips, are left out.", "A reflectance is a flat surface's at normal incidence, and the colour is that of its mirror reflection in daylight. They and ε are means over polarisations. The film is free-standing and has that mean ε, and the sunlight is AM1.5G. The sphere is far smaller than the wavelength, and a value for a range is a mean over photon energy. The dip is the lowest clear local minimum from 390 to 750 nm, and its place is only rough.", "The lowest plasmon is taken as the first energy at which ε₁ rises through zero with an ε₂ under 2, or under 5 if that zero is sharp. The strongest peak of energy loss can lie far higher. Over 8 eV ε₁ often grazes zero, so the plasmon can be many eV wide, and another zero could have counted. Its energy hasn't been tested against measurement."], "values": {"unscreened_plasma_energy_of_free_electrons_eV": 1.31, "least_unscreened_plasma_energy_over_polarisations_eV": 1.24, "polarisation_of_plasmon_and_onset": "along c", "lowest_plasmon_eV": 20.59, "interband_onset_eV": null, "reflectance_percent": {"450 nm": 39, "550 nm": 43, "633 nm": 37, "650 nm": 37}, "permittivity_at_633_nm": {"ε1": 16, "ε2": 5.5}, "dip_in_reflectance": {"wavelength_nm": 470, "reflectance_percent": 38}, "interband_ε2": {"0.5 eV": 13, "0.75 eV": 14, "1 eV": 7.2, "1.25 eV": 4.7, "1.5 eV": 3.9, "2 eV": 5.8, "3 eV": 13, "5 eV": 12}, "colour_CIELAB": {"L*": 70, "a*": -3, "b*": 2, "C*": 3}, "sunlight_absorbed_by_an_opaque_piece_percent": 63, "daylight_through_a_10_nm_film_percent": 33, "width_of_hyperbolic_range_eV": 0.0, "absorption_of_a_small_sphere_in_water_um2_per_um3": {"400 to 700 nm": 6.5, "700 to 1350 nm": 3.2}, "mean_interband_ε2_from_800_to_2500_nm": 8.3}, "structure": {"cell": {"a": 9.714, "c": 12.253}, "sites": [["Tl", "3a", 0, 0, 0], ["Mo", "18f", 0.0101, 0.1629, 0.4099], ["Se", "6c", 0, 0, 0.2478], ["Se", "18f", 0.0122, 0.3693, 0.25]], "relaxed_in": "r²SCAN", "starting_structure": "a calculated one from the Materials Project"}, "ground_state": {"method": "r²SCAN", "program": "dft", "energy_above_hull_meV_per_atom": 44, "magnetic_order": "none"}, "notes_on_the_results": {"notes": ["The free electrons' plasma energy is 1.31 eV (1.2 across c and 1.4 along c). The plasmon is given for light polarised along c, where the crystal conducts best. That polarisation's ε₁ first rises through zero at 0.39 eV, but with an ε₂ of 19 that is too damped to count as a plasmon. The lowest zero that is sharp, or has little loss, is the plasmon at 20.59 eV.", "Up to 8 eV, the mean ε₂ of the transitions between bands has a local peak of 17 at 3.6 eV. For light polarised along c, the ε₂ of the transitions between bands is already over 1 at 0.3 eV, the lowest energy that is looked at, so no onset is given. A clear window, in which it stays under 1 just above the plasmon, is looked for only where the plasmon lies under 5 eV.", "Between 0.5 and 5 eV, a small sphere of it in water absorbs with its most prominent peak at 0.92 eV, where its cross-section for each volume is 4.9 μm² per μm³ and ε is 6.2 + 7.6i for the polarisation that absorbs most. By 5 eV that cross-section has risen further, to 43. The sphere's plasmon needs ε₁ near −3.5 and a small ε₂.", "From 0.3 eV, the lowest energy that is looked at, to 0.38 eV, ε₁ is negative for one polarisation and positive for another. But to count as hyperbolic it has to be larger in size than ε₂ in both, and no such range is 0.05 eV wide. Within that stretch it comes nearest at 0.30 eV, where ε is 8.0 + 34i across c and −4.8 + 28i along c."]}, "run_times": {"this_property": ["r²SCAN single point with independent-particle optics (15 atoms, 196 k-points, 98-point k-mesh for the optics, 238 bands, k·p interpolation between the k-points): 52 s on 16 vCPUs (AMD EPYC)."]}}